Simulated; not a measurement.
{"formula": "Sr2CaPd2", "space_group": "P4/mbm", "property": "relaxed structure and formation energy", "method": {"name": "r²SCAN", "program": "dft", "known_error": "On alloys and other crystals with few anions or none in our tests, it missed measured formation enthalpies by 0.05 eV per atom and volumes by 1.5% on average. Its competing phases and elements may have used any of our builds. Put on one zero, their energies agreed within 0.13 meV per atom in nine of ten, but about one magnetic run in fifty ended in another state."}, "notes": ["A learned potential took the relaxation's first steps, and DFT finished it. No distortion of lower symmetry was looked for, except any that an order of spins or orbitals brings, so the crystal may be unstable against one.", "The hull is built from a list of measured and predicted phases of these elements, in the same method. Most of those were relaxed by a learned potential and then loosely by DFT, which in a few left the potential's cell as it was.", "In our tests the cohesive energies of 22 transition metals missed by 0.4 eV per atom on average, and a compound carries its elements' errors in proportion.", "The states at the Fermi level are averaged over about 0.1 eV.", "The formation energy is relative to fcc Sr (ferromagnetic in r²SCAN, unlike the real metal; the moments lower that metal by about 8 meV per Sr atom), fcc Ca and fcc Pd (ferromagnetic in r²SCAN, unlike the real metal; the moments lower that metal by about 10 meV per Pd atom).", "Our list of phases has no other structure of this formula, so none was compared."], "values": {"formation_energy_eV_per_atom": -0.527, "energy_above_hull_meV_per_atom": 39, "cohesive_energy_eV_per_atom": 3.3, "band_gap_eV": 0.0, "states_at_fermi_level_per_eV_per_atom": 0.25, "unenhanced_sommerfeld_coefficient_mJ_per_K2_per_mol_of_atoms": 0.58, "density_g_per_cm3": 4.99, "volume_Å3_per_atom": 28.52, "magnetic_order": "none", "dimensions_of_bonding": 3, "is_polar": false, "nearest_neighbours_Å": {"Pd–Pd": 2.84, "Ca–Pd": 3.17, "Sr–Pd": 3.23}, "neighbours": {"Sr": "6 Pd (4 at 3.23 and 2 at 3.26 Å), 4 Ca at 3.73 Å and 1 Sr at 3.73 Å", "Ca": "4 Pd at 3.17 Å and 8 Sr at 3.73 Å [distorted cuboctahedron]", "Pd": "1 Pd at 2.84 Å, 2 Ca at 3.17 Å and 6 Sr (4 at 3.23 and 2 at 3.26 Å)"}, "lowest_mixture_of_other_formulas": [{"formula": "Sr3Pd2", "space_group": "R-3", "share_of_atoms": 0.667, "formation_energy_eV_per_atom": -0.538, "structure_is_by_analogy": true}, {"formula": "Ca3Pd2", "space_group": "R-3", "share_of_atoms": 0.333, "formation_energy_eV_per_atom": -0.621, "structure_is_from": "the Materials Project"}], "energy_above_that_mixture_meV_per_atom": 39}, "structure": {"cell": {"a": 8.019, "c": 4.435}, "sites": [["Sr", "4g", 0.1645, 0.6645, 0], ["Ca", "2b", 0, 0, 0.5], ["Pd", "4h", 0.3748, 0.8748, 0.5]], "relaxed_in": "r²SCAN", "before_relaxation": {"source": "a calculated one from the Open Quantum Materials Database", "space_group": "P4/mbm", "cell": {"a": 8.028, "c": 4.433}, "sites": [["Sr", "4g", 0.164, 0.664, 0], ["Ca", "2b", 0, 0, 0.5], ["Pd", "4h", 0.3725, 0.8725, 0.5]]}}, "notes_on_the_results": {"notes": ["The relaxed crystal is itself among the listed phases, one from OQMD.", "No lower state came from starting with parallel spins.", "It has no gap, as the valence and conduction bands overlap, by at least 0.33 eV."]}, "run_times": {"relaxation_and_ground_state": ["The learned potential PET-MAD, first guess at the structure, which DFT may not use (10 atoms): 15 s on 4 vCPUs (AMD EPYC).", "r²SCAN single point, 5 runs (10 atoms): from 11 s (45 k-points, spin-polarised) to 24 s (108 k-points, spin-polarised, light settings) on 4 vCPUs (AMD EPYC), summing to 86 s.", "r²SCAN relaxation (10 atoms, 160 k-points, 4 steps): 10 s on 16 vCPUs (AMD EPYC).", "r²SCAN single point with band energies, 2 runs (10 atoms, 160 k-points): 13 s (bands at 103 k-points) and 13 s (bands at 275 k-points) on 16 vCPUs (AMD EPYC).", "r²SCAN single point with band energies, 2 runs (10 atoms, 160 k-points): 14 s (bands at 7 k-points) and 31 s (bands at 42 k-points) on 4 vCPUs (AMD EPYC).", "Together these used 19 vCPU-minutes."]}}